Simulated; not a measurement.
{"formula": "TlAsF6", "space_group": "R-3", "property": "Seebeck coefficient against doping and temperature", "of": {"carriers": "electrons"}, "method": {"name": "Boltzmann equation at a constant relaxation time, on HSE06's bands with spin–orbit coupling, as our own script fitted them to its levels and r²SCAN's", "program": "The DFT code and BoltzTraP2 26.3.1", "known_error": "In our only tests with gaps over 1 eV in r²SCAN, on three oxides and TiCoSb, whose gaps reach 2.2 eV, it fell short of all 14 measured coefficients, typically by a third."}, "notes": ["BoltzTraP2 interpolated the bands from 381 k-points that symmetry leaves distinct, and misses further points near the edges by about 1 meV.", "Each mass is that of one parabolic band with as many electrons and the same conductivity or Seebeck coefficient.", "The values without an axis are for grains of all orientations side by side.", "While one sign of carrier conducts, the coefficient depends on how the relaxation time changes with energy, and not on its length. The second set of values has scattering in proportion to the density of states, which in doped crystals missed measurements by more, nearly always falling short, and sometimes had the wrong sign.", "The highest power factor is sought among the dopings of 10¹⁷ to 10²¹ per cm³ that give the coefficient the carriers' own sign, and leave the Fermi level within 0.5 eV of the gap.", "Doping only moves the Fermi level in the static crystal's bands, which is crude at 10²¹ per cm³. Phonon drag and polarons are left out, and whether the crystal can be so doped or so heated isn't calculated.", "The remaining notes are on the crystal's structure and ground state.", "Without spin–orbit coupling, the gap in r²SCAN of a halide of Tl or Pb is typically about 10% too narrow.", "With spin–orbit coupling a gap in r²SCAN is usually too narrow, so it needn't be nearer the real one than the gap without."], "values": {"net_doping_per_cm3": [1e+18, 1e+19, 1e+20, 1e+21], "seebeck_coefficient_microvolt_per_K": {"300 K": [-569, -372, -185, -56], "600 K": [-662, -464, -270, -105], "900 K": [-716, -518, -322, -143]}, "seebeck_coefficient_with_scattering_by_density_of_states_microvolt_per_K": {"300 K": [-516, -320, -140, -25], "600 K": [-605, -407, -214, -54], "900 K": [-655, -457, -261, -85]}, "seebeck_coefficient_by_axis_microvolt_per_K": {"a": {"300 K": [-570, -372, -186, -57], "600 K": [-664, -466, -272, -109], "900 K": [-720, -522, -326, -148]}, "c": {"300 K": [-566, -369, -182, -50], "600 K": [-654, -456, -261, -92], "900 K": [-702, -504, -307, -124]}}, "conductivity_over_relaxation_time_1e18_per_ohm_m_s": {"300 K": [0.033, 0.33, 3.2, 28], "600 K": [0.031, 0.31, 3.0, 27], "900 K": [0.028, 0.28, 2.7, 24]}, "conductivity_over_relaxation_time_by_axis_1e18_per_ohm_m_s": {"a": {"300 K": [0.038, 0.38, 3.7, 33], "600 K": [0.036, 0.36, 3.5, 32], "900 K": [0.033, 0.33, 3.2, 29]}, "c": {"300 K": [0.023, 0.23, 2.3, 18], "600 K": [0.021, 0.21, 2.0, 17], "900 K": [0.018, 0.18, 1.7, 14]}}, "fermi_level_above_the_conduction_band_bottom_eV": {"300 K": [-0.11, -0.05, 0.03, 0.18], "600 K": [-0.27, -0.15, -0.02, 0.17], "900 K": [-0.46, -0.28, -0.09, 0.14]}, "conductivity_mass_in_electron_masses": {"300 K": [0.86, 0.86, 0.87, 0.99], "600 K": [0.92, 0.92, 0.93, 1.1], "900 K": [1.0, 1.0, 1.0, 1.2]}, "seebeck_mass_in_electron_masses": {"300 K": [1.8, 1.8, 1.8, 1.9], "600 K": [1.8, 1.8, 1.8, 1.9], "900 K": [1.9, 1.9, 1.9, 1.9]}, "highest_power_factor_over_relaxation_time_1e10_W_per_m_K2_s": {"300 K": 12, "600 K": 31, "900 K": 50}, "doping_at_that_power_factor_per_cm3": {"300 K": 2e+20, "600 K": 6e+20, "900 K": 8e+20}, "seebeck_coefficient_at_that_power_factor_microvolt_per_K": {"300 K": -136, "600 K": -140, "900 K": -156}, "gap_of_these_bands_eV": 6.14}, "structure": {"cell": {"a": 7.471, "c": 7.524}, "sites": [["Tl", "3a", 0, 0, 0], ["As", "3b", 0, 0, 0.5], ["F", "18f", 0.0585, 0.2118, 0.635]], "relaxed_in": "r²SCAN", "starting_structure": "a calculated one from the Materials Project"}, "ground_state": {"method": "r²SCAN", "program": "dft", "energy_above_hull_meV_per_atom": 0, "magnetic_order": "none"}, "notes_on_the_results": {"notes": ["The bands are r²SCAN's, corrected by a fit to HSE06's own levels at 50 k-points. Near the edges the fit misses a point that is left out of it by about 2 meV, on average.", "The bands have a gap of 6.14 eV, against a gap of 5.34 eV in r²SCAN with spin–orbit coupling.", "Within 0.3 eV of their bottom, the conduction bands have minima at the zone-boundary point k = (0.5, 0, 0.5) (3 valleys). Here k is in the reciprocal axes of the conventional cell. Valleys with a barrier of under 15 meV between them count as one."]}, "run_times": {"this_property": ["r²SCAN+SOC single point with band energies, 5 runs (8 atoms, 81 k-points): from 8 s (bands at 60 k-points) to 14 s (bands at 135 k-points) on 16 vCPUs (Intel Xeon), summing to 58 s.", "r²SCAN+SOC single point with band energies, 2 runs (8 atoms, 81 k-points): 14 s (bands at 12 k-points) and 15 s (bands at 10 k-points) on 4 vCPUs (Intel Xeon).", "Gaussian-process model of a hybrid's correction to the bands, 3 runs: 1 to 2 s each on 4 vCPUs (AMD EPYC), summing to 4 s.", "HSE06+SOC single point with band energies, 2 runs (8 atoms, 54 k-points, light settings): 92 s (bands at 17 k-points) and 2.1 min (bands at 21 k-points) on 16 vCPUs (Intel Xeon).", "BoltzTraP2, band interpolation and Boltzmann transport (8 atoms, 2 bands, 381 irreducible k-points): 5 s on 4 vCPUs (AMD EPYC).", "BoltzTraP2, band interpolation and search for valleys (8 atoms, 2 bands, 381 irreducible k-points): 4 s on 4 vCPUs (AMD EPYC).", "Together these used 77 vCPU-minutes."]}}